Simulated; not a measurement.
{"formula": "Ag5Sb", "space_group": "C2/m", "property": "orbital make-up of the electronic states", "method": {"name": "r²SCAN, with Löwdin's projections of the states", "program": "our DFT code", "known_error": "In our tests on 61 crystals, our DFT code and VASP agreed within 0.05 eV on a centre and 1 point on a share nine times in ten, but another choice of orbitals often changes a share by 10 to 60% of itself, and typically moves a centre by 0.1 eV, or by 0.3 for an early metal's d and 0.7 for a metal's p."}, "notes": ["Our DFT code projects the states on free atoms' orbitals, made orthogonal by Löwdin's method, and our own script averages over energy, so counts and shares are approximate.", "A shell's centre is the mean energy of the middle 80% of its filled states, over all its element's atoms, and its marks are the means around their 10% and 90% points. Its count includes its share of the bonds, so a formally empty shell has one too.", "Energies are from the Fermi level, and states are counted down to −12 eV, or −17 for Sb 5s and Sb 5p. A shell may have gaps between its marks, so its centre is a mean and needn't be a level. Weight in a distant band can pull a mark far out, and the centre too.", "Densities of states are of both spins, and are converged to about 5%, except beside narrow peaks and in dips. Those at the Fermi level are averaged over about 0.1 eV, so beside a steep edge they take in its tail.", "These states are calculated without spin–orbit coupling, which would split Sb 5p."], "caution": "Some of these results are doubtful; see the notes after them.", "structure": {"cell": {"a": 5.099, "b": 9.17, "c": 5.037, "beta": 107.65}, "sites": [["Ag", "2a", 0, 0, 0], ["Ag", "4g", 0, 0.3263, 0], ["Ag", "4h", 0, 0.167, 0.5], ["Sb", "2d", 0, 0.5, 0.5]], "relaxed_in": "r²SCAN", "starting_structure": "a calculated one from the Alexandria database"}, "values": {"filled_shells": {"Ag 4d": {"electrons_per_atom": 9.9, "centre_eV": -4.93, "lower_mark_eV": -6.2, "upper_mark_eV": -3.7}, "Sb 5s": {"electrons_per_atom": 1.8, "centre_eV": -9.54, "lower_mark_eV": -10.9, "upper_mark_eV": -2.4}, "Sb 5p": {"electrons_per_atom": 3.9, "centre_eV": -3.7, "lower_mark_eV": -6.6, "upper_mark_eV": -0.7}}, "states_at_the_fermi_level_per_eV_per_atom": 0.31, "mean_states_per_eV_per_atom_in_ranges_from_the_fermi_level": {"−1.5 to 0 eV": 0.28, "−0.3 to 0 eV": 0.33, "0 to 0.3 eV": 0.27, "0 to 1.5 eV": 0.27}, "shares_at_the_fermi_level_percent": {"Sb 5p": 26, "Ag 4d": 12, "Sb 5s": 6, "the rest": 56}, "states_at_the_fermi_level_per_eV_per_atom_of_its_element": {"Ag 4d": 0.043, "Sb 5s": 0.12, "Sb 5p": 0.48}}, "ground_state": {"method": "r²SCAN", "program": "our DFT code", "energy_above_hull_meV_per_atom": 58, "magnetic_order": "none"}, "notes_on_the_results": {"notes": ["Within 1.5 eV of the Fermi level the density of states, per eV and atom and averaged over about 0.1 eV, is highest (0.33) at −0.10 eV. Within 1.5 eV of the Fermi level it is lowest (0.22) at +0.40 eV.", "The rest of the states lies in shells that aren't named, such as most elements' outer s, or in no orbital, as between the atoms. At the Fermi level it is so large that the named shells are a poor description. Most metals' empty p shells aren't projected on, so their neighbours' counts and shares take in part of that weight.", "The remaining notes are on the crystal's structure and ground state.", "Another structure of this formula, one from Alexandria in space group Cmmm, lies 19 meV per atom below the crystal."]}, "run_times": {"this_property": ["Our DFT code, r²SCAN single point with density of states (6 atoms, 8×8×8 k-mesh, 3,150-point k-mesh for the density of states): 21 s on 16 vCPUs (AMD EPYC)."]}}